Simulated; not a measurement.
{"material": "amorphous Hf₀.₇Lu₀.₃O₁.₈₅ on Si", "family": "amorphous insulators on silicon, germanium and other cubic channels", "design": {"channel": "Si", "host": "Hf", "guest": "Lu", "share": 0.3, "nitrogen": 0}, "what": "one cell of amorphous Hf₀.₇Lu₀.₃O₁.₈₅", "formula": "Hf24Lu10O63", "method": "Quenched from the melt with the learned potential PET-MAD, which also gave the vibrations, and relaxed with its cell in r²SCAN (our DFT code). The gap with vibrations is from one snapshot, so its difference from the gap at rest is noisy. A gap is at Γ. It passes over one filled level for every 20 anions, and up to as many empty ones that are spread over fewer than ten atoms. The optical permittivity is from r²SCAN in VASP.", "check_against_measurements": {"summary": "This method failed its check, against internal photoemission from one group on 12 channels and photoemission from seven groups on silicon. Between channels, a change in the insulator's conduction edge over the channel's valence edge was 0.68 eV off (root mean square), where 0.5 was allowed and predicting no change gives 0.70. A change of insulator was 0.69 eV off for electrons, against 0.64, and 0.87 for holes, against 0.92. Without silica, both were about twice as far off as predicting no change. Against internal photoemission, the conduction edges of insulators other than silica lay 0.5 eV too low on silicon, on average, and 0.5 eV too high on germanium. Barriers for holes were 0.7 eV too high on average, and Al₂O₃'s and HfO₂'s on silicon 0.9 to 2.3 eV too high. Nine of the alloy channels weren't compared, SiGe among them. The channel's gap, which the barrier for electrons subtracts, is unchecked, as are the density, the permittivity and the bonds.", "properties": {}}, "caveats": ["By our own rule, a cell is partly crystallised if its cations' strongest Bragg peak is over half a perfect crystal's. Glassy ones have 0.15 to 0.4 of it, and some lie between.", "The hybrid's gaps of these glasses can miss those of real films by about 2 eV either way. Silica's is 9.9 eV against a measured 8.9 (Afanas'ev and Stesmans, 2000)."], "quench_ps": 14.1, "partly_crystallised": false, "density_g_cm3": 8.847, "optical_permittivity_zz": 3.908, "gap_ev": {"r2scan": 4.482, "hse06": 5.589, "dielectric_dependent_pbe0": 6.391, "dielectric_dependent_pbe0_with_vibrations": 6.12}, "cations": {"Hf": {"anions_around": 6.167, "median_bond_angstrom": 2.09}, "Lu": {"anions_around": 6.4, "median_bond_angstrom": 2.211}}, "largest_force_left_ev_angstrom": 0.038, "structure_from_learned_potential": {"lattice_angstrom": [[10.971, 0.0, 0.0], [0.0, 10.971, 0.0], [0.0, 0.0, 10.971]], "sites_fractional": [["O", 0.5436, 0.206, 0.9072], ["O", 0.5347, 0.5213, 0.9179], ["O", 0.8923, 0.8168, 0.632], ["O", 0.6751, 0.3291, 0.3171], ["Hf", 0.5516, 0.8895, 0.4364], ["O", 0.6785, 0.8095, 0.7334], ["O", 0.7709, 0.5731, 0.6819], ["Hf", 0.7613, 0.6968, 0.5395], ["Hf", 0.5052, 0.8617, 0.7149], ["O", 0.0237, 0.5193, 0.6184], ["O", 0.4094, 0.5496, 0.381], ["Hf", 0.5922, 0.0421, 1.0], ["O", 0.1266, 0.6337, 0.2826], ["O", 0.8725, 0.3144, 0.6445], ["O", 0.484, 0.9806, 0.8453], ["Hf", 0.9101, 0.4543, 0.7478], ["O", 0.5643, 0.9948, 0.5983], ["O", 0.8374, 0.0469, 0.6612], ["Hf", 0.096, 0.5104, 0.4418], ["Lu", 0.144, 0.8482, 0.8757], ["O", 0.8457, 0.1505, 0.3965], ["O", 0.2099, 0.6543, 0.5126], ["Lu", 0.0576, 0.7159, 0.6245], ["O", 0.3861, 0.0153, 0.4331], ["Lu", 0.5741, 0.4977, 0.2686], ["Hf", 0.4858, 0.3575, 0.0034], ["Lu", 0.3695, 0.5902, 0.8524], ["O", 0.6444, 0.2628, 0.584], ["Hf", 0.281, 0.5344, 0.2139], ["O", 0.9769, 0.953, 0.883], ["O", 0.5775, 0.8461, 0.0286], ["O", 0.3909, 0.2093, 0.6629], ["O", 0.3384, 0.3958, 0.8726], ["Hf", 0.0241, 0.5942, 0.9828], ["Hf", 0.4417, 0.0745, 0.2567], ["Lu", 0.3564, 0.1299, 0.8525], ["Lu", 0.9155, 0.0772, 0.0256], ["O", 0.417, 0.2524, 0.3985], ["Hf", 0.7278, 0.1667, 0.257], ["O", 0.4987, 0.8892, 0.2616], ["O", 0.9321, 0.6688, 0.4506], ["Lu", 0.7989, 0.348, 0.4685], ["Hf", 0.1739, 0.3305, 0.9633], ["Hf", 0.7415, 0.8057, 0.1143], ["Hf", 0.393, 0.6374, 0.5398], ["O", 0.944, 0.44, 0.37], ["O", 0.8363, 0.2317, 0.1224], ["O", 0.1674, 0.1126, 0.5046], ["O", 0.0489, 0.4368, 0.8742], ["O", 0.5742, 0.7155, 0.5031], ["O", 0.4846, 0.6814, 0.7314], ["O", 0.0753, 0.1983, 0.0409], ["O", 0.1832, 0.3648, 0.5337], ["O", 0.1871, 0.5059, 0.0498], ["O", 0.8237, 0.3109, 0.8737], ["Hf", 0.2382, 0.2445, 0.3974], ["Hf", 0.275, 0.3456, 0.6877], ["O", 0.8419, 0.5428, 0.9107], ["O", 0.189, 0.3997, 0.3098], ["Lu", 0.6791, 0.64, 0.8453], ["O", 0.344, 0.5135, 0.6667], ["O", 0.6998, 0.6426, 0.1958], ["O", 0.4014, 0.6592, 0.1607], ["O", 0.6466, 0.4091, 0.0864], ["O", 0.3171, 0.2262, 0.0233], ["O", 0.4168, 0.4156, 0.1627], ["O", 0.2483, 0.8883, 0.1817], ["O", 0.7484, 0.996, 0.1313], ["O", 0.3259, 0.7659, 0.9284], ["O", 0.2637, 0.1366, 0.2516], ["O", 0.0574, 0.6777, 0.8175], ["O", 0.7306, 0.549, 0.4153], ["O", 0.0861, 0.7499, 0.0497], ["O", 0.7973, 0.7788, 0.9476], ["O", 0.5686, 0.163, 0.1475], ["O", 0.7405, 0.8669, 0.44], ["Hf", 0.8656, 0.596, 0.2894], ["Hf", 0.2242, 0.9435, 0.5106], ["O", 0.9247, 0.5127, 0.1274], ["O", 0.1671, 0.8794, 0.6722], ["O", 0.7439, 0.0479, 0.8886], ["Hf", 0.8329, 0.9107, 0.7863], ["O", 0.0372, 0.9856, 0.1476], ["Hf", 0.3997, 0.8214, 0.0889], ["Hf", 0.8131, 0.3919, 0.0351], ["Lu", 0.744, 0.1971, 0.7408], ["Hf", 0.5123, 0.1616, 0.5274], ["O", 0.2255, 0.012, 0.925], ["O", 0.4103, 0.0169, 0.0788], ["O", 0.1833, 0.2399, 0.8008], ["O", 0.599, 0.078, 0.3724], ["Hf", 0.0814, 0.8168, 0.227], ["O", 0.0796, 0.8889, 0.4112], ["O", 0.3871, 0.8307, 0.5602], ["Lu", 0.8927, 0.9815, 0.4873], ["Hf", 0.2008, 0.0651, 0.0949], ["O", 0.8983, 0.7712, 0.2179]]}, "structure_after_r2scan": {"lattice_angstrom": [[10.961, -0.047, 0.209], [-0.047, 10.988, 0.249], [0.209, 0.249, 10.983]], "sites_fractional": [["O", 0.5486, 0.2056, 0.9068], ["O", 0.5413, 0.512, 0.9197], ["O", 0.8857, 0.8158, 0.6367], ["O", 0.6838, 0.3229, 0.3187], ["Hf", 0.554, 0.8918, 0.454], ["O", 0.6652, 0.8277, 0.7608], ["O", 0.7761, 0.579, 0.6846], ["Hf", 0.7599, 0.6899, 0.5324], ["Hf", 0.4853, 0.8528, 0.7363], ["O", 0.0314, 0.5184, 0.6178], ["O", 0.4053, 0.5702, 0.3554], ["Hf", 0.5968, 0.0425, 0.0105], ["O", 0.128, 0.6312, 0.2763], ["O", 0.8725, 0.318, 0.6472], ["O", 0.4807, 0.9752, 0.8712], ["Hf", 0.91, 0.4549, 0.7489], ["O", 0.5452, 0.9958, 0.6158], ["O", 0.8312, 0.0505, 0.661], ["Hf", 0.1046, 0.508, 0.4385], ["Lu", 0.1345, 0.8554, 0.8604], ["O", 0.8496, 0.1495, 0.3964], ["O", 0.2092, 0.6586, 0.5011], ["Lu", 0.0523, 0.716, 0.6154], ["O", 0.3834, 0.0246, 0.4482], ["Lu", 0.5775, 0.4825, 0.2707], ["Hf", 0.4908, 0.3535, 0.0073], ["Lu", 0.3757, 0.5894, 0.8609], ["O", 0.6446, 0.2604, 0.5873], ["Hf", 0.2863, 0.5475, 0.1981], ["O", 0.9756, 0.9598, 0.8774], ["O", 0.569, 0.8476, 0.046], ["O", 0.3915, 0.2163, 0.6682], ["O", 0.3421, 0.3934, 0.8724], ["Hf", 0.0259, 0.5941, 0.9793], ["Hf", 0.4459, 0.0691, 0.2672], ["Lu", 0.3641, 0.1352, 0.8593], ["Lu", 0.9178, 0.0715, 0.0262], ["O", 0.4205, 0.2585, 0.4002], ["Hf", 0.7325, 0.1623, 0.2603], ["O", 0.4996, 0.8941, 0.2865], ["O", 0.9281, 0.669, 0.4467], ["Lu", 0.8046, 0.3373, 0.4695], ["Hf", 0.1736, 0.3311, 0.9653], ["Hf", 0.7339, 0.8001, 0.1197], ["Hf", 0.39, 0.6405, 0.5258], ["O", 0.9523, 0.4395, 0.375], ["O", 0.8411, 0.2275, 0.1188], ["O", 0.1517, 0.112, 0.498], ["O", 0.0469, 0.433, 0.875], ["O", 0.5749, 0.7075, 0.4975], ["O", 0.5073, 0.6721, 0.7413], ["O", 0.078, 0.1912, 0.0419], ["O", 0.1936, 0.3641, 0.5328], ["O", 0.1828, 0.5025, 0.0447], ["O", 0.8149, 0.318, 0.8739], ["Hf", 0.2417, 0.2474, 0.3956], ["Hf", 0.2766, 0.3514, 0.6899], ["O", 0.8462, 0.5451, 0.9118], ["O", 0.1971, 0.4022, 0.3048], ["Lu", 0.6808, 0.6422, 0.8465], ["O", 0.3453, 0.5225, 0.6648], ["O", 0.6983, 0.6316, 0.1988], ["O", 0.369, 0.6682, 0.0765], ["O", 0.6474, 0.4017, 0.0922], ["O", 0.316, 0.2247, 0.0286], ["O", 0.4178, 0.4246, 0.159], ["O", 0.2488, 0.8798, 0.1732], ["O", 0.7482, 0.9912, 0.1366], ["O", 0.3345, 0.788, 0.8593], ["O", 0.2646, 0.1272, 0.2618], ["O", 0.0596, 0.6798, 0.8118], ["O", 0.7315, 0.538, 0.4192], ["O", 0.0899, 0.7503, 0.0405], ["O", 0.795, 0.7785, 0.9548], ["O", 0.5743, 0.1635, 0.153], ["O", 0.7422, 0.8701, 0.4508], ["Hf", 0.8674, 0.5884, 0.2887], ["Hf", 0.2177, 0.9478, 0.5018], ["O", 0.923, 0.5078, 0.1281], ["O", 0.1533, 0.8843, 0.6614], ["O", 0.7477, 0.0506, 0.8949], ["Hf", 0.8273, 0.9128, 0.7874], ["O", 0.0354, 0.9822, 0.1523], ["Hf", 0.3798, 0.8476, 0.0323], ["Hf", 0.8141, 0.3911, 0.0356], ["Lu", 0.7396, 0.1996, 0.7474], ["Hf", 0.5111, 0.1624, 0.5326], ["O", 0.2437, 0.9911, 0.9437], ["O", 0.4138, 0.0235, 0.0921], ["O", 0.1873, 0.2389, 0.8076], ["O", 0.6011, 0.0793, 0.3831], ["Hf", 0.0795, 0.8122, 0.223], ["O", 0.0789, 0.8848, 0.4058], ["O", 0.3866, 0.8223, 0.5672], ["Lu", 0.8969, 0.9823, 0.4927], ["Hf", 0.2034, 0.0654, 0.1062], ["O", 0.8957, 0.764, 0.2137]]}, "run_times": ["r²SCAN and HSE06 on the channel's crystal in our DFT code (8 atoms): 26 s on 16 vCPUs (Intel Xeon).", "melt, quench and vibrations of the glass with PET-MAD, 6 runs (97 atoms): 1,562 to 2,015 s each on 4 vCPUs (AMD EPYC).", "r²SCAN relaxation of the glass in our DFT code, 6 runs (97 atoms): 125 to 621 s each on 16 vCPUs (AMD EPYC, Intel Xeon).", "levels of the glass in our DFT code, once with HSE06 and twice with dielectric-dependent PBE0, 6 runs (97 atoms): 399 to 731 s each on 16 vCPUs (AMD EPYC, Intel Xeon).", "melt and quench of the insulator on the channel with PET-MAD, 10 runs (218 atoms): 558 to 1,897 s each on 16 vCPUs (AMD EPYC, Intel Xeon).", "r²SCAN relaxation of the stack in our DFT code, 10 runs (218 atoms): 153 to 348 s each on 16 vCPUs (AMD EPYC, Intel Xeon)."]}